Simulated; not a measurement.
{"material": "amorphous Zr₀.₈La₀.₂O₁.₉ on 4H-SiC", "family": "amorphous insulators on GaN and silicon carbide", "design": {"channel": "4H-SiC", "host": "Zr", "guest": "La", "share": 0.2, "nitrogen": 0}, "what": "one periodic stack of amorphous Zr₀.₈La₀.₂O₁.₉ and 4H-SiC(0001), with two interfaces", "formula": "La6Zr24C120H24O69Si120", "method": "Quenched from the melt with the learned potential PET-MAD, and partly relaxed in r²SCAN with the channel's inner planes held. The barriers use this stack's line-up, HSE06 edges for the channel, and dielectric-dependent PBE0 edges for the vibrating glass. The channel is two mirrored halves, whose backs are capped with hydrogen and face each other across a gap.", "check_against_measurements": {"summary": "Barriers for holes were compared with 18 photoemission values from three groups, mostly of simple oxides on GaN. A change of insulator within one group's values was 0.63 eV off, against 1.03 eV for predicting no change, but among the metal oxides alone it was hardly better than predicting no change. Barriers for electrons failed the same check (1.6 eV off, no better than no change), and oxynitrides, the interface's own dipole and the other properties are unchecked.", "properties": {"barrier for holes": {"bar": "missed, with an error in a change of 0.63 eV, where 0.5 was allowed and predicting no change gives 1.03", "least_change_taken_as_resolved": "0.65 eV"}}, "failed": {"barrier for electrons": "an error in a change of 1.63 eV, against a bar of 0.50 and 1.60 for predicting no change"}}, "known_limit": "Against 12 measured cases on GaN and SiC, ten of this method's conduction edges were within about 0.8 eV, as often high as low. MgO's was about 3 eV too low, and that of an oxide of Al and Ti 1.5 eV too high. So a change in the barrier for electrons between insulators was no better than predicting none.", "caveats": ["By our own rule, a cell is partly crystallised if its cations' strongest Bragg peak is over half a perfect crystal's. Glassy ones have 0.15 to 0.4 of it, and some lie between.", "The hybrid's gaps of these glasses can miss those of real films by about 2 eV either way. Silica's is 9.9 eV against a measured 8.9 (Afanas'ev and Stesmans, 2000), and MgO's barriers on GaN are 2.3 eV for holes and 0.1 for electrons, against a measured 1.2 and 2.8 (Supardan and colleagues, 2019)."], "quench_ps": 13.8, "partly_crystallised": false, "strongest_bragg_peak_of_the_cations": 0.469, "barriers_ev": {"electrons": 0.195, "holes": 2.376}, "r2scan_gap_at_one_k_point_ev": 2.352, "largest_force_left_ev_angstrom": 0.058, "structure_from_learned_potential": {"lattice_angstrom": [[9.228, 5.328, 0.0], [-9.228, 5.328, 0.0], [0.0, 0.0, 43.769]], "sites_fractional": [["Si", 0.9986, 0.5035, 0.6265], ["Si", 0.1684, 0.8388, 0.6261], ["Si", 0.0012, 0.0055, 0.6243], ["Si", 0.1673, 0.3418, 0.6275], ["Si", 0.3361, 0.6705, 0.626], ["Si", 0.3338, 0.1701, 0.626], ["Si", 0.503, 0.5033, 0.6266], ["Si", 0.6632, 0.8314, 0.6245], ["Si", 0.4991, 0.0012, 0.6278], ["Si", 0.6661, 0.3356, 0.6267], ["Si", 0.8336, 0.6722, 0.625], ["Si", 0.8316, 0.1654, 0.6261], ["C", 0.1673, 0.6702, 0.6123], ["C", 0.335, 0.0032, 0.6124], ["C", 0.1684, 0.1737, 0.6122], ["C", 0.336, 0.5033, 0.6123], ["C", 0.4998, 0.8373, 0.6115], ["C", 0.5003, 0.3362, 0.6118], ["C", 0.6661, 0.6675, 0.611], ["C", 0.8314, 0.9996, 0.6111], ["C", 0.6654, 0.1676, 0.6128], ["C", 0.8326, 0.5032, 0.6124], ["C", 0.0018, 0.8371, 0.6113], ["C", 0.9981, 0.3353, 0.6124], ["Si", 0.1667, 0.6673, 0.5689], ["Si", 0.334, 0.0005, 0.5689], ["Si", 0.1673, 0.1686, 0.5688], ["Si", 0.3338, 0.5002, 0.5689], ["Si", 0.4997, 0.8343, 0.5685], ["Si", 0.4999, 0.3339, 0.5687], ["Si", 0.6662, 0.6663, 0.5682], ["Si", 0.8328, 0.9999, 0.5682], ["Si", 0.6661, 0.1665, 0.5691], ["Si", 0.8331, 0.5003, 0.5688], ["Si", 0.0005, 0.8338, 0.5683], ["Si", 0.9996, 0.3336, 0.569], ["C", 0.1667, 0.5, 0.5543], ["C", 0.3333, 0.8333, 0.5543], ["C", 0.1667, 1.0, 0.5543], ["C", 0.3333, 0.3333, 0.5543], ["C", 0.5, 0.6667, 0.5543], ["C", 0.5, 0.1667, 0.5543], ["C", 0.6667, 0.5, 0.5543], ["C", 0.8333, 0.8333, 0.5543], ["C", 0.6667, 1.0, 0.5543], ["C", 0.8333, 0.3333, 0.5543], ["C", 0.0, 0.6667, 0.5543], ["C", 0.0, 0.1667, 0.5543], ["Si", 0.1667, 0.5, 0.5111], ["Si", 0.3333, 0.8333, 0.5111], ["Si", 0.1667, 1.0, 0.5111], ["Si", 0.3333, 0.3333, 0.5111], ["Si", 0.5, 0.6667, 0.5111], ["Si", 0.5, 0.1667, 0.5111], ["Si", 0.6667, 0.5, 0.5111], ["Si", 0.8333, 0.8333, 0.5111], ["Si", 0.6667, 1.0, 0.5111], ["Si", 0.8333, 0.3333, 0.5111], ["Si", 0.0, 0.6667, 0.5111], ["Si", 0.0, 0.1667, 0.5111], ["C", 0.1667, 0.6667, 0.4967], ["C", 0.3333, 0.0, 0.4967], ["C", 0.1667, 0.1667, 0.4967], ["C", 0.3333, 0.5, 0.4967], ["C", 0.5, 0.8333, 0.4967], ["C", 0.5, 0.3333, 0.4967], ["C", 0.6667, 0.6667, 0.4967], ["C", 0.8333, 0.0, 0.4967], ["C", 0.6667, 0.1667, 0.4967], ["C", 0.8333, 0.5, 0.4967], ["C", 0.0, 0.8333, 0.4967], ["C", 0.0, 0.3333, 0.4967], ["Si", 0.1667, 0.6667, 0.4535], ["Si", 0.3333, 0.0, 0.4535], ["Si", 0.1667, 0.1667, 0.4535], ["Si", 0.3333, 0.5, 0.4535], ["Si", 0.5, 0.8333, 0.4535], ["Si", 0.5, 0.3333, 0.4535], ["Si", 0.6667, 0.6667, 0.4535], ["Si", 0.8333, 0.0, 0.4535], ["Si", 0.6667, 0.1667, 0.4535], ["Si", 0.8333, 0.5, 0.4535], ["Si", 0.0, 0.8333, 0.4535], ["Si", 0.0, 0.3333, 0.4535], ["C", 1.0, 0.5, 0.4393], ["C", 0.1667, 0.8333, 0.4393], ["C", 0.0, 0.0, 0.4393], ["C", 0.1667, 0.3333, 0.4393], ["C", 0.3333, 0.6667, 0.4393], ["C", 0.3333, 0.1667, 0.4393], ["C", 0.5, 0.5, 0.4393], ["C", 0.6667, 0.8333, 0.4393], ["C", 0.5, 1.0, 0.4393], ["C", 0.6667, 0.3333, 0.4393], ["C", 0.8333, 0.6667, 0.4393], ["C", 0.8333, 0.1667, 0.4393], ["Si", 1.0, 0.5, 0.396], ["Si", 0.1667, 0.8333, 0.396], ["Si", 0.0, 0.0, 0.396], ["Si", 0.1667, 0.3333, 0.396], ["Si", 0.3333, 0.6667, 0.396], ["Si", 0.3333, 0.1667, 0.396], ["Si", 0.5, 0.5, 0.396], ["Si", 0.6667, 0.8333, 0.396], ["Si", 0.5, 1.0, 0.396], ["Si", 0.6667, 0.3333, 0.396], ["Si", 0.8333, 0.6667, 0.396], ["Si", 0.8333, 0.1667, 0.396], ["C", 0.1667, 0.6667, 0.3816], ["C", 0.3333, 0.0, 0.3816], ["C", 0.1667, 0.1667, 0.3816], ["C", 0.3333, 0.5, 0.3816], ["C", 0.5, 0.8333, 0.3816], ["C", 0.5, 0.3333, 0.3816], ["C", 0.6667, 0.6667, 0.3816], ["C", 0.8333, 0.0, 0.3816], ["C", 0.6667, 0.1667, 0.3816], ["C", 0.8333, 0.5, 0.3816], ["C", 0.0, 0.8333, 0.3816], ["C", 0.0, 0.3333, 0.3816], ["H", 0.1667, 0.6667, 0.3572], ["H", 0.3333, 0.0, 0.3572], ["H", 0.1667, 0.1667, 0.3572], ["H", 0.3333, 0.5, 0.3572], ["H", 0.5, 0.8333, 0.3572], ["H", 0.5, 0.3333, 0.3572], ["H", 0.6667, 0.6667, 0.3572], ["H", 0.8333, 0.0, 0.3572], ["H", 0.6667, 0.1667, 0.3572], ["H", 0.8333, 0.5, 0.3572], ["H", 0.0, 0.8333, 0.3572], ["H", 0.0, 0.3333, 0.3572], ["Si", 0.0022, 0.5057, 0.9986], ["Si", 0.1709, 0.8386, 0.0002], ["Si", 0.0005, 0.9998, 0.9993], ["Si", 0.165, 0.3304, 0.9973], ["Si", 0.3311, 0.6671, 0.0006], ["Si", 0.3336, 0.1692, 0.9996], ["Si", 0.5003, 0.5014, 0.0004], ["Si", 0.6623, 0.8302, 0.0003], ["Si", 0.4996, 0.001, 0.0001], ["Si", 0.669, 0.3366, 0.9992], ["Si", 0.8396, 0.6716, 0.0005], ["Si", 0.8366, 0.1687, 0.9992], ["C", 0.1665, 0.6691, 0.0144], ["C", 0.3358, 0.0037, 0.0145], ["C", 0.1658, 0.1673, 0.0139], ["C", 0.3314, 0.4984, 0.0134], ["C", 0.4984, 0.8337, 0.0148], ["C", 0.5019, 0.3355, 0.0139], ["C", 0.6686, 0.6674, 0.0143], ["C", 0.832, 0.9995, 0.0134], ["C", 0.669, 0.1688, 0.0133], ["C", 0.8351, 0.5019, 0.0142], ["C", 0.0034, 0.8367, 0.0146], ["C", 0.0016, 0.3365, 0.0126], ["Si", 0.1663, 0.6669, 0.0574], ["Si", 0.3337, 0.0006, 0.0575], ["Si", 0.1665, 0.167, 0.0571], ["Si", 0.3324, 0.4989, 0.0571], ["Si", 0.4996, 0.8335, 0.0577], ["Si", 0.5004, 0.3337, 0.0573], ["Si", 0.667, 0.6667, 0.0576], ["Si", 0.8331, 0.0001, 0.0571], ["Si", 0.6673, 0.1672, 0.0571], ["Si", 0.8337, 0.5001, 0.0573], ["Si", 0.0008, 0.8341, 0.0576], ["Si", 0.0004, 0.334, 0.0567], ["C", 0.1667, 0.5, 0.0718], ["C", 0.3333, 0.8333, 0.0718], ["C", 0.1667, 1.0, 0.0718], ["C", 0.3333, 0.3333, 0.0718], ["C", 0.5, 0.6667, 0.0718], ["C", 0.5, 0.1667, 0.0718], ["C", 0.6667, 0.5, 0.0718], ["C", 0.8333, 0.8333, 0.0718], ["C", 0.6667, 1.0, 0.0718], ["C", 0.8333, 0.3333, 0.0718], ["C", 0.0, 0.6667, 0.0718], ["C", 0.0, 0.1667, 0.0718], ["Si", 0.1667, 0.5, 0.1151], ["Si", 0.3333, 0.8333, 0.1151], ["Si", 0.1667, 1.0, 0.1151], ["Si", 0.3333, 0.3333, 0.1151], ["Si", 0.5, 0.6667, 0.1151], ["Si", 0.5, 0.1667, 0.1151], ["Si", 0.6667, 0.5, 0.1151], ["Si", 0.8333, 0.8333, 0.1151], ["Si", 0.6667, 1.0, 0.1151], ["Si", 0.8333, 0.3333, 0.1151], ["Si", 0.0, 0.6667, 0.1151], ["Si", 0.0, 0.1667, 0.1151], ["C", 0.1667, 0.6667, 0.1295], ["C", 0.3333, 0.0, 0.1295], ["C", 0.1667, 0.1667, 0.1295], ["C", 0.3333, 0.5, 0.1295], ["C", 0.5, 0.8333, 0.1295], ["C", 0.5, 0.3333, 0.1295], ["C", 0.6667, 0.6667, 0.1295], ["C", 0.8333, 0.0, 0.1295], ["C", 0.6667, 0.1667, 0.1295], ["C", 0.8333, 0.5, 0.1295], ["C", 0.0, 0.8333, 0.1295], ["C", 0.0, 0.3333, 0.1295], ["Si", 0.1667, 0.6667, 0.1726], ["Si", 0.3333, 0.0, 0.1726], ["Si", 0.1667, 0.1667, 0.1726], ["Si", 0.3333, 0.5, 0.1726], ["Si", 0.5, 0.8333, 0.1726], ["Si", 0.5, 0.3333, 0.1726], ["Si", 0.6667, 0.6667, 0.1726], ["Si", 0.8333, 0.0, 0.1726], ["Si", 0.6667, 0.1667, 0.1726], ["Si", 0.8333, 0.5, 0.1726], ["Si", 0.0, 0.8333, 0.1726], ["Si", 0.0, 0.3333, 0.1726], ["C", 1.0, 0.5, 0.1868], ["C", 0.1667, 0.8333, 0.1868], ["C", 0.0, 0.0, 0.1868], ["C", 0.1667, 0.3333, 0.1868], ["C", 0.3333, 0.6667, 0.1868], ["C", 0.3333, 0.1667, 0.1868], ["C", 0.5, 0.5, 0.1868], ["C", 0.6667, 0.8333, 0.1868], ["C", 0.5, 1.0, 0.1868], ["C", 0.6667, 0.3333, 0.1868], ["C", 0.8333, 0.6667, 0.1868], ["C", 0.8333, 0.1667, 0.1868], ["Si", 1.0, 0.5, 0.2301], ["Si", 0.1667, 0.8333, 0.2301], ["Si", 0.0, 0.0, 0.2301], ["Si", 0.1667, 0.3333, 0.2301], ["Si", 0.3333, 0.6667, 0.2301], ["Si", 0.3333, 0.1667, 0.2301], ["Si", 0.5, 0.5, 0.2301], ["Si", 0.6667, 0.8333, 0.2301], ["Si", 0.5, 1.0, 0.2301], ["Si", 0.6667, 0.3333, 0.2301], ["Si", 0.8333, 0.6667, 0.2301], ["Si", 0.8333, 0.1667, 0.2301], ["C", 0.1667, 0.6667, 0.2445], ["C", 0.3333, 0.0, 0.2445], ["C", 0.1667, 0.1667, 0.2445], ["C", 0.3333, 0.5, 0.2445], ["C", 0.5, 0.8333, 0.2445], ["C", 0.5, 0.3333, 0.2445], ["C", 0.6667, 0.6667, 0.2445], ["C", 0.8333, 0.0, 0.2445], ["C", 0.6667, 0.1667, 0.2445], ["C", 0.8333, 0.5, 0.2445], ["C", 0.0, 0.8333, 0.2445], ["C", 0.0, 0.3333, 0.2445], ["H", 0.1667, 0.6667, 0.269], ["H", 0.3333, 0.0, 0.269], ["H", 0.1667, 0.1667, 0.269], ["H", 0.3333, 0.5, 0.269], ["H", 0.5, 0.8333, 0.269], ["H", 0.5, 0.3333, 0.269], ["H", 0.6667, 0.6667, 0.269], ["H", 0.8333, 0.0, 0.269], ["H", 0.6667, 0.1667, 0.269], ["H", 0.8333, 0.5, 0.269], ["H", 0.0, 0.8333, 0.269], ["H", 0.0, 0.3333, 0.269], ["Zr", 0.8403, 0.5743, 0.758], ["Zr", 0.0068, 0.8617, 0.6899], ["O", 0.5239, 0.8253, 0.9083], ["O", 0.5845, 0.6851, 0.8502], ["O", 0.5227, 0.5089, 0.6649], ["Zr", 0.2234, 0.1264, 0.758], ["O", 0.1588, 0.8037, 0.8353], ["O", 0.0598, 0.2582, 0.8233], ["O", 0.7906, 0.1418, 0.7229], ["O", 0.1378, 0.5999, 0.9036], ["Zr", 0.063, 0.7038, 0.9297], ["Zr", 0.4868, 0.3005, 0.8176], ["O", 0.1883, 0.5485, 0.8406], ["O", 0.5115, 0.9295, 0.7263], ["O", 0.8223, 0.9972, 0.9056], ["Zr", 0.4977, 0.3201, 0.6912], ["O", 0.1886, 0.8624, 0.8953], ["Zr", 0.6805, 0.6816, 0.6963], ["O", 0.0066, 0.0118, 0.6615], ["O", 0.5368, 0.6809, 0.7276], ["O", 0.3462, 0.5086, 0.8947], ["O", 0.3379, 0.6693, 0.6631], ["O", 0.8517, 0.6756, 0.963], ["Zr", 0.17, 0.5633, 0.6912], ["O", 0.0307, 0.2838, 0.8947], ["Zr", 0.048, 0.1452, 0.929], ["O", 0.8588, 0.8786, 0.842], ["O", 0.6668, 0.7847, 0.7874], ["O", 0.1627, 0.0237, 0.7136], ["O", 0.0571, 0.6242, 0.7696], ["O", 0.5089, 0.5149, 0.9623], ["Zr", 0.1723, 0.3737, 0.8606], ["O", 0.9985, 0.9994, 0.962], ["Zr", 0.45, 0.6393, 0.9325], ["O", 0.3404, 0.3158, 0.725], ["La", 0.8863, 0.0392, 0.7997], ["O", 0.3767, 0.8414, 0.7936], ["O", 0.365, 0.5788, 0.7739], ["O", 0.8861, 0.7095, 0.7221], ["O", 0.1772, 0.8431, 0.9629], ["O", 0.1681, 0.8546, 0.6642], ["Zr", 0.3358, 0.9507, 0.7066], ["O", 0.8403, 0.1649, 0.9606], ["O", 0.5037, 0.1712, 0.7202], ["O", 0.1235, 0.4276, 0.7259], ["O", 0.8164, 0.9023, 0.7059], ["La", 0.14, 0.9998, 0.8557], ["O", 0.6399, 0.8185, 0.9629], ["Zr", 0.4693, 0.4827, 0.7529], ["O", 0.5669, 0.1974, 0.7924], ["O", 0.812, 0.3749, 0.7561], ["O", 0.6311, 0.6444, 0.9095], ["O", 0.1319, 0.0048, 0.7975], ["Zr", 0.7268, 0.6812, 0.8177], ["La", 0.8777, 0.3509, 0.9188], ["Zr", 0.6533, 0.1717, 0.7503], ["O", 0.1517, 0.3128, 0.9597], ["O", 0.3443, 0.3352, 0.8484], ["O", 0.6559, 0.335, 0.6638], ["O", 0.4545, 0.8632, 0.856], ["Zr", 0.6745, 0.9842, 0.6921], ["La", 0.4122, 0.1118, 0.9226], ["O", 0.5054, 0.0037, 0.9625], ["O", 0.3421, 0.1739, 0.6635], ["O", 0.1637, 0.3617, 0.6646], ["O", 0.4975, 0.991, 0.6664], ["Zr", 0.5076, 0.7999, 0.7646], ["O", 0.0029, 0.5119, 0.6639], ["La", 0.1157, 0.4402, 0.7798], ["La", 0.0328, 0.1939, 0.7036], ["O", 0.6392, 0.511, 0.7816], ["O", 0.6512, 0.1417, 0.9098], ["Zr", 0.1591, 0.8217, 0.789], ["O", 0.3287, 0.6622, 0.9633], ["O", 0.4135, 0.1103, 0.8413], ["O", 0.3601, 0.3046, 0.7838], ["O", 0.3358, 0.1731, 0.9628], ["Zr", 0.6873, 0.522, 0.9361], ["Zr", 0.2444, 0.7297, 0.8672], ["O", 0.0549, 0.1619, 0.7579], ["O", 0.9105, 0.7248, 0.7932], ["Zr", 0.6666, 0.9962, 0.936], ["O", 0.6742, 0.3485, 0.9613], ["O", 0.1808, 0.1264, 0.9011], ["O", 0.5479, 0.3631, 0.9046], ["O", 0.2804, 0.9643, 0.7547], ["O", 0.6451, 0.8143, 0.662], ["O", 0.6293, 0.4925, 0.7213], ["O", 0.7159, 0.0407, 0.8391], ["Zr", 0.5248, 0.0131, 0.8212], ["Zr", 0.6746, 0.8851, 0.8701], ["O", 0.8357, 0.6938, 0.6625], ["O", 0.2137, 0.7447, 0.7138], ["O", 0.8216, 0.1418, 0.6634], ["O", 0.005, 0.5207, 0.9609], ["O", 0.6424, 0.4764, 0.8402], ["Zr", 0.5143, 0.491, 0.876], ["O", 0.8635, 0.5643, 0.9102], ["O", 0.6537, 0.0189, 0.7799]]}, "structure_after_r2scan": {"lattice_angstrom": [[9.228, 5.328, 0.0], [-9.228, 5.328, 0.0], [0.0, 0.0, 43.769]], "sites_fractional": [["Si", 0.9981, 0.5005, 0.6266], ["Si", 0.1678, 0.8351, 0.6265], ["Si", 0.0007, 0.0022, 0.6247], ["Si", 0.1663, 0.338, 0.6274], ["Si", 0.3354, 0.6671, 0.626], ["Si", 0.3327, 0.1667, 0.6261], ["Si", 0.502, 0.4995, 0.6268], ["Si", 0.6626, 0.8279, 0.6246], ["Si", 0.4986, 0.9979, 0.6277], ["Si", 0.6658, 0.3322, 0.6267], ["Si", 0.8327, 0.6686, 0.625], ["Si", 0.831, 0.162, 0.6263], ["C", 0.1668, 0.6674, 0.6124], ["C", 0.3341, 0.0001, 0.6126], ["C", 0.1674, 0.1705, 0.6123], ["C", 0.3353, 0.5002, 0.6124], ["C", 0.4993, 0.8342, 0.6116], ["C", 0.4997, 0.333, 0.6119], ["C", 0.6654, 0.6644, 0.611], ["C", 0.8312, 0.9967, 0.6114], ["C", 0.6652, 0.1649, 0.6128], ["C", 0.8322, 0.5003, 0.6125], ["C", 0.0015, 0.8343, 0.6116], ["C", 0.9973, 0.3324, 0.6126], ["Si", 0.1666, 0.6669, 0.569], ["Si", 0.3338, 0.9998, 0.569], ["Si", 0.1671, 0.168, 0.5689], ["Si", 0.3338, 0.4996, 0.569], ["Si", 0.4997, 0.8338, 0.5686], ["Si", 0.4998, 0.3334, 0.5688], ["Si", 0.666, 0.6658, 0.5682], ["Si", 0.8328, 0.9993, 0.5684], ["Si", 0.666, 0.166, 0.5691], ["Si", 0.833, 0.4998, 0.5689], ["Si", 0.0005, 0.8333, 0.5685], ["Si", 0.9994, 0.333, 0.5691], ["C", 0.1667, 0.5, 0.5543], ["C", 0.3333, 0.8333, 0.5543], ["C", 0.1667, 1.0, 0.5543], ["C", 0.3333, 0.3333, 0.5543], ["C", 0.5, 0.6667, 0.5543], ["C", 0.5, 0.1667, 0.5543], ["C", 0.6667, 0.5, 0.5543], ["C", 0.8333, 0.8333, 0.5543], ["C", 0.6667, 1.0, 0.5543], ["C", 0.8333, 0.3333, 0.5543], ["C", 0.0, 0.6667, 0.5543], ["C", 0.0, 0.1667, 0.5543], ["Si", 0.1667, 0.5, 0.5111], ["Si", 0.3333, 0.8333, 0.5111], ["Si", 0.1667, 1.0, 0.5111], ["Si", 0.3333, 0.3333, 0.5111], ["Si", 0.5, 0.6667, 0.5111], ["Si", 0.5, 0.1667, 0.5111], ["Si", 0.6667, 0.5, 0.5111], ["Si", 0.8333, 0.8333, 0.5111], ["Si", 0.6667, 1.0, 0.5111], ["Si", 0.8333, 0.3333, 0.5111], ["Si", 0.0, 0.6667, 0.5111], ["Si", 0.0, 0.1667, 0.5111], ["C", 0.1667, 0.6667, 0.4967], ["C", 0.3333, 0.0, 0.4967], ["C", 0.1667, 0.1667, 0.4967], ["C", 0.3333, 0.5, 0.4967], ["C", 0.5, 0.8333, 0.4967], ["C", 0.5, 0.3333, 0.4967], ["C", 0.6667, 0.6667, 0.4967], ["C", 0.8333, 0.0, 0.4967], ["C", 0.6667, 0.1667, 0.4967], ["C", 0.8333, 0.5, 0.4967], ["C", 0.0, 0.8333, 0.4967], ["C", 0.0, 0.3333, 0.4967], ["Si", 0.1667, 0.6667, 0.4535], ["Si", 0.3333, 0.0, 0.4535], ["Si", 0.1667, 0.1667, 0.4535], ["Si", 0.3333, 0.5, 0.4535], ["Si", 0.5, 0.8333, 0.4535], ["Si", 0.5, 0.3333, 0.4535], ["Si", 0.6667, 0.6667, 0.4535], ["Si", 0.8333, 0.0, 0.4535], ["Si", 0.6667, 0.1667, 0.4535], ["Si", 0.8333, 0.5, 0.4535], ["Si", 0.0, 0.8333, 0.4535], ["Si", 0.0, 0.3333, 0.4535], ["C", 1.0, 0.5, 0.4393], ["C", 0.1667, 0.8333, 0.4393], ["C", 0.0, 0.0, 0.4393], ["C", 0.1667, 0.3333, 0.4393], ["C", 0.3333, 0.6667, 0.4393], ["C", 0.3333, 0.1667, 0.4393], ["C", 0.5, 0.5, 0.4393], ["C", 0.6667, 0.8333, 0.4393], ["C", 0.5, 1.0, 0.4393], ["C", 0.6667, 0.3333, 0.4393], ["C", 0.8333, 0.6667, 0.4393], ["C", 0.8333, 0.1667, 0.4393], ["Si", 1.0, 0.5, 0.396], ["Si", 0.1667, 0.8333, 0.396], ["Si", 0.0, 0.0, 0.396], ["Si", 0.1667, 0.3333, 0.396], ["Si", 0.3333, 0.6667, 0.396], ["Si", 0.3333, 0.1667, 0.396], ["Si", 0.5, 0.5, 0.396], ["Si", 0.6667, 0.8333, 0.396], ["Si", 0.5, 1.0, 0.396], ["Si", 0.6667, 0.3333, 0.396], ["Si", 0.8333, 0.6667, 0.396], ["Si", 0.8333, 0.1667, 0.396], ["C", 0.1667, 0.6667, 0.3816], ["C", 0.3333, 0.0, 0.3816], ["C", 0.1667, 0.1667, 0.3816], ["C", 0.3333, 0.5, 0.3816], ["C", 0.5, 0.8333, 0.3816], ["C", 0.5, 0.3333, 0.3816], ["C", 0.6667, 0.6667, 0.3816], ["C", 0.8333, 0.0, 0.3816], ["C", 0.6667, 0.1667, 0.3816], ["C", 0.8333, 0.5, 0.3816], ["C", 0.0, 0.8333, 0.3816], ["C", 0.0, 0.3333, 0.3816], ["H", 0.1667, 0.6667, 0.3572], ["H", 0.3333, 0.0, 0.3572], ["H", 0.1667, 0.1667, 0.3572], ["H", 0.3333, 0.5, 0.3572], ["H", 0.5, 0.8333, 0.3572], ["H", 0.5, 0.3333, 0.3572], ["H", 0.6667, 0.6667, 0.3572], ["H", 0.8333, 0.0, 0.3572], ["H", 0.6667, 0.1667, 0.3572], ["H", 0.8333, 0.5, 0.3572], ["H", 0.0, 0.8333, 0.3572], ["H", 0.0, 0.3333, 0.3572], ["Si", 0.0012, 0.5034, 0.9991], ["Si", 0.1698, 0.8366, 0.0004], ["Si", 0.9994, 0.998, 0.9997], ["Si", 0.1644, 0.3287, 0.9977], ["Si", 0.3308, 0.6657, 0.0007], ["Si", 0.3328, 0.1672, 0.9996], ["Si", 0.4997, 0.5, 0.0006], ["Si", 0.6615, 0.8282, 0.0006], ["Si", 0.499, 0.9992, 0.0002], ["Si", 0.6685, 0.3355, 0.9995], ["Si", 0.8381, 0.6697, 0.001], ["Si", 0.8352, 0.1663, 0.9993], ["C", 0.1662, 0.6676, 0.0144], ["C", 0.3351, 0.002, 0.0145], ["C", 0.1654, 0.1657, 0.014], ["C", 0.331, 0.4971, 0.0135], ["C", 0.4978, 0.8324, 0.0149], ["C", 0.5009, 0.3339, 0.0139], ["C", 0.6677, 0.6659, 0.0146], ["C", 0.8313, 0.998, 0.0136], ["C", 0.6683, 0.1676, 0.0133], ["C", 0.8346, 0.5005, 0.0144], ["C", 0.0026, 0.8352, 0.0147], ["C", 0.0006, 0.3344, 0.0127], ["Si", 0.1663, 0.6667, 0.0574], ["Si", 0.3335, 0.0002, 0.0574], ["Si", 0.1664, 0.1666, 0.0571], ["Si", 0.3324, 0.4986, 0.0571], ["Si", 0.4993, 0.8332, 0.0577], ["Si", 0.5002, 0.3334, 0.0572], ["Si", 0.6669, 0.6664, 0.0576], ["Si", 0.8329, 0.9997, 0.0571], ["Si", 0.6672, 0.167, 0.057], ["Si", 0.8336, 0.4998, 0.0574], ["Si", 0.0007, 0.8339, 0.0576], ["Si", 0.0001, 0.3335, 0.0567], ["C", 0.1667, 0.5, 0.0718], ["C", 0.3333, 0.8333, 0.0718], ["C", 0.1667, 1.0, 0.0718], ["C", 0.3333, 0.3333, 0.0718], ["C", 0.5, 0.6667, 0.0718], ["C", 0.5, 0.1667, 0.0718], ["C", 0.6667, 0.5, 0.0718], ["C", 0.8333, 0.8333, 0.0718], ["C", 0.6667, 1.0, 0.0718], ["C", 0.8333, 0.3333, 0.0718], ["C", 0.0, 0.6667, 0.0718], ["C", 0.0, 0.1667, 0.0718], ["Si", 0.1667, 0.5, 0.1151], ["Si", 0.3333, 0.8333, 0.1151], ["Si", 0.1667, 1.0, 0.1151], ["Si", 0.3333, 0.3333, 0.1151], ["Si", 0.5, 0.6667, 0.1151], ["Si", 0.5, 0.1667, 0.1151], ["Si", 0.6667, 0.5, 0.1151], ["Si", 0.8333, 0.8333, 0.1151], ["Si", 0.6667, 1.0, 0.1151], ["Si", 0.8333, 0.3333, 0.1151], ["Si", 0.0, 0.6667, 0.1151], ["Si", 0.0, 0.1667, 0.1151], ["C", 0.1667, 0.6667, 0.1295], ["C", 0.3333, 0.0, 0.1295], ["C", 0.1667, 0.1667, 0.1295], ["C", 0.3333, 0.5, 0.1295], ["C", 0.5, 0.8333, 0.1295], ["C", 0.5, 0.3333, 0.1295], ["C", 0.6667, 0.6667, 0.1295], ["C", 0.8333, 0.0, 0.1295], ["C", 0.6667, 0.1667, 0.1295], ["C", 0.8333, 0.5, 0.1295], ["C", 0.0, 0.8333, 0.1295], ["C", 0.0, 0.3333, 0.1295], ["Si", 0.1667, 0.6667, 0.1726], ["Si", 0.3333, 0.0, 0.1726], ["Si", 0.1667, 0.1667, 0.1726], ["Si", 0.3333, 0.5, 0.1726], ["Si", 0.5, 0.8333, 0.1726], ["Si", 0.5, 0.3333, 0.1726], ["Si", 0.6667, 0.6667, 0.1726], ["Si", 0.8333, 0.0, 0.1726], ["Si", 0.6667, 0.1667, 0.1726], ["Si", 0.8333, 0.5, 0.1726], ["Si", 0.0, 0.8333, 0.1726], ["Si", 0.0, 0.3333, 0.1726], ["C", 1.0, 0.5, 0.1868], ["C", 0.1667, 0.8333, 0.1868], ["C", 0.0, 0.0, 0.1868], ["C", 0.1667, 0.3333, 0.1868], ["C", 0.3333, 0.6667, 0.1868], ["C", 0.3333, 0.1667, 0.1868], ["C", 0.5, 0.5, 0.1868], ["C", 0.6667, 0.8333, 0.1868], ["C", 0.5, 1.0, 0.1868], ["C", 0.6667, 0.3333, 0.1868], ["C", 0.8333, 0.6667, 0.1868], ["C", 0.8333, 0.1667, 0.1868], ["Si", 1.0, 0.5, 0.2301], ["Si", 0.1667, 0.8333, 0.2301], ["Si", 0.0, 0.0, 0.2301], ["Si", 0.1667, 0.3333, 0.2301], ["Si", 0.3333, 0.6667, 0.2301], ["Si", 0.3333, 0.1667, 0.2301], ["Si", 0.5, 0.5, 0.2301], ["Si", 0.6667, 0.8333, 0.2301], ["Si", 0.5, 1.0, 0.2301], ["Si", 0.6667, 0.3333, 0.2301], ["Si", 0.8333, 0.6667, 0.2301], ["Si", 0.8333, 0.1667, 0.2301], ["C", 0.1667, 0.6667, 0.2445], ["C", 0.3333, 0.0, 0.2445], ["C", 0.1667, 0.1667, 0.2445], ["C", 0.3333, 0.5, 0.2445], ["C", 0.5, 0.8333, 0.2445], ["C", 0.5, 0.3333, 0.2445], ["C", 0.6667, 0.6667, 0.2445], ["C", 0.8333, 0.0, 0.2445], ["C", 0.6667, 0.1667, 0.2445], ["C", 0.8333, 0.5, 0.2445], ["C", 0.0, 0.8333, 0.2445], ["C", 0.0, 0.3333, 0.2445], ["H", 0.1667, 0.6667, 0.269], ["H", 0.3333, 0.0, 0.269], ["H", 0.1667, 0.1667, 0.269], ["H", 0.3333, 0.5, 0.269], ["H", 0.5, 0.8333, 0.269], ["H", 0.5, 0.3333, 0.269], ["H", 0.6667, 0.6667, 0.269], ["H", 0.8333, 0.0, 0.269], ["H", 0.6667, 0.1667, 0.269], ["H", 0.8333, 0.5, 0.269], ["H", 0.0, 0.8333, 0.269], ["H", 0.0, 0.3333, 0.269], ["Zr", 0.8387, 0.5589, 0.7576], ["Zr", 0.0016, 0.8515, 0.6901], ["O", 0.5187, 0.8151, 0.9086], ["O", 0.5833, 0.6682, 0.8501], ["O", 0.5212, 0.5017, 0.6651], ["Zr", 0.2226, 0.1128, 0.7582], ["O", 0.1549, 0.7854, 0.8353], ["O", 0.052, 0.2394, 0.824], ["O", 0.7891, 0.128, 0.7233], ["O", 0.1461, 0.5952, 0.9052], ["Zr", 0.0669, 0.6971, 0.9303], ["Zr", 0.485, 0.2837, 0.8183], ["O", 0.1821, 0.5293, 0.8424], ["O", 0.5112, 0.92, 0.7264], ["O", 0.8169, 0.9841, 0.9058], ["Zr", 0.4974, 0.3092, 0.6911], ["O", 0.1926, 0.855, 0.8954], ["Zr", 0.6773, 0.6706, 0.6962], ["O", 0.0067, 0.0065, 0.662], ["O", 0.534, 0.6681, 0.7277], ["O", 0.3408, 0.4907, 0.8951], ["O", 0.3374, 0.6651, 0.6631], ["O", 0.848, 0.6726, 0.9636], ["Zr", 0.1691, 0.5508, 0.6905], ["O", 0.0244, 0.276, 0.8958], ["Zr", 0.0483, 0.1424, 0.9297], ["O", 0.858, 0.862, 0.8423], ["O", 0.6597, 0.765, 0.788], ["O", 0.1608, 0.0096, 0.714], ["O", 0.0533, 0.6074, 0.7703], ["O", 0.5078, 0.5115, 0.9624], ["Zr", 0.1662, 0.3536, 0.8613], ["O", 0.9959, 0.9964, 0.9624], ["Zr", 0.4411, 0.627, 0.9324], ["O", 0.3384, 0.3037, 0.7254], ["La", 0.885, 0.0219, 0.7999], ["O", 0.3742, 0.8269, 0.7935], ["O", 0.3602, 0.5622, 0.7735], ["O", 0.8836, 0.6978, 0.7221], ["O", 0.1765, 0.8401, 0.963], ["O", 0.1671, 0.8472, 0.6648], ["Zr", 0.3317, 0.9371, 0.7065], ["O", 0.8377, 0.1595, 0.9605], ["O", 0.5014, 0.1599, 0.7203], ["O", 0.1182, 0.4147, 0.7257], ["O", 0.8154, 0.8912, 0.7059], ["La", 0.1372, 0.9833, 0.8561], ["O", 0.6387, 0.8146, 0.9633], ["Zr", 0.4684, 0.4687, 0.7533], ["O", 0.5665, 0.181, 0.793], ["O", 0.809, 0.3582, 0.7571], ["O", 0.6255, 0.6366, 0.909], ["O", 0.1305, 0.9906, 0.7978], ["Zr", 0.725, 0.6641, 0.8177], ["La", 0.8707, 0.3442, 0.9195], ["Zr", 0.6495, 0.1558, 0.7507], ["O", 0.1527, 0.3105, 0.9601], ["O", 0.3418, 0.3185, 0.8486], ["O", 0.656, 0.3289, 0.6639], ["O", 0.4537, 0.8442, 0.8555], ["Zr", 0.672, 0.9769, 0.6916], ["La", 0.4104, 0.1043, 0.9232], ["O", 0.5053, 0.0001, 0.9626], ["O", 0.3393, 0.169, 0.6636], ["O", 0.1624, 0.3559, 0.6647], ["O", 0.4975, 0.9863, 0.6663], ["Zr", 0.5043, 0.7847, 0.7644], ["O", 0.0029, 0.5084, 0.6641], ["La", 0.11, 0.4223, 0.7793], ["La", 0.031, 0.1833, 0.7037], ["O", 0.6391, 0.4953, 0.7818], ["O", 0.6486, 0.134, 0.9102], ["Zr", 0.1552, 0.8062, 0.7892], ["O", 0.3276, 0.6589, 0.9634], ["O", 0.4125, 0.0938, 0.8417], ["O", 0.3606, 0.2897, 0.7841], ["O", 0.3337, 0.1693, 0.9628], ["Zr", 0.6884, 0.5225, 0.9364], ["Zr", 0.2446, 0.7156, 0.8674], ["O", 0.054, 0.1491, 0.7583], ["O", 0.908, 0.7107, 0.7926], ["Zr", 0.6639, 0.9865, 0.936], ["O", 0.6749, 0.3485, 0.9616], ["O", 0.1747, 0.1203, 0.9002], ["O", 0.5499, 0.3569, 0.9054], ["O", 0.2788, 0.9508, 0.755], ["O", 0.6451, 0.8087, 0.6622], ["O", 0.6274, 0.4816, 0.7213], ["O", 0.7142, 0.024, 0.8393], ["Zr", 0.5242, 0.9966, 0.8212], ["Zr", 0.6728, 0.8688, 0.8705], ["O", 0.8335, 0.6857, 0.6626], ["O", 0.2176, 0.7318, 0.7144], ["O", 0.8206, 0.1364, 0.6636], ["O", 0.0037, 0.5163, 0.9614], ["O", 0.6405, 0.4592, 0.8408], ["Zr", 0.5106, 0.4767, 0.876], ["O", 0.8666, 0.5633, 0.9106], ["O", 0.6521, 0.002, 0.78]]}, "definitions": "The barrier for holes is the channel's valence edge less the insulator's, and that for electrons is the insulator's conduction edge less the channel's. By our own rule, the glass's valence edge passes over one filled level for every 20 anions, which in oxides usually puts it 0.2 to 0.7 eV under the highest, and with nitrogen can put it further. Its conduction edge passes over up to as many empty levels that are spread over fewer than ten atoms.", "run_times": ["r²SCAN and HSE06 on the channel's crystal (8 atoms): 8 s on 16 vCPUs (Intel Xeon).", "melt, quench and vibrations of the glass with PET-MAD, 6 runs (87 atoms): 1,608 to 2,473 s each on 4 vCPUs (AMD EPYC).", "r²SCAN relaxation of the glass in the DFT code, 6 runs (87 atoms): 138 to 310 s each on 16 vCPUs (AMD EPYC, Intel Xeon).", "levels of the glass in the DFT code, once with HSE06 and twice with dielectric-dependent PBE0, 6 runs (87 atoms): 218 to 367 s each on 16 vCPUs (AMD EPYC, Intel Xeon).", "melt and quench of the insulator on the channel with PET-MAD, 10 runs (267 atoms): 582 to 2,076 s each on 16 vCPUs (AMD EPYC, Intel Xeon).", "r²SCAN relaxation of the stack in the DFT code, 10 runs (363 atoms): 183 to 547 s each on 16 vCPUs (Intel Xeon)."]}